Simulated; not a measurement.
{"material": "Pb(111) on GaN(11−20) (wurtzite structure)", "family": "metal films on covalent crystals", "design": {"metal": "Pb(111)", "substrate": "GaN(11-20)"}, "interface": "Pb(111) on GaN(11−20) (wurtzite structure)", "metal_structure": "fcc", "model": "A clean film on a clean face, at 0 K. It is strained to a common cell with at least six of its atoms to a layer, and never to a smaller one or a multiple of that, even where the two lattices match, so it usually meets the face at many different sites. The work of adhesion is the work to part them, or twice the metal's surface energy if that is less. The contact angle follows from it by the Young–Dupré equation.", "method": "r²SCAN+rVV10 with PAW at 450 eV, in the DFT code. The learned potential PET-MAD searched for the face's reconstruction and the film's placing, and DFT relaxed the lowest that it found, with the ceramic's lower half held and the film's outer layers rigid. There is no dipole correction. Each material's crystal and surface energy, and an insulator's band edges, were calculated once beforehand, and aren't among this design's timed runs.", "check_against_measurements": {"summary": "This method failed its check. The work of adhesion was compared with published wetting, mostly read at second hand. Nearly all is of liquid drops, whose works were divided by 0.78, the median ratio of the liquids' measured tensions to the calculated surface energies. On 27 pairs, changes were 0.65 J/m² off, where 0.45 was allowed and predicting none gives 0.61, and the values were 0.7 J/m² too high on average, perhaps because the measured faces were oxidised. Changes of metal on one crystal were 0.44 off, against 0.70, and changes of crystal 0.92, against 0.36. The angle was not scored, and the height and the barrier are unchecked. Only six of the listed crystals were compared, and no film of Sb, Bi or a compound.", "properties": {}}, "warnings": ["To fit the cell, the film is strained by over 7% in one direction, far more than a thick film would hold. The work to part is that strained film's, while the metal's surface energy, which sets the contact angle and caps the work of adhesion, is the unstrained one."], "work_of_adhesion_J_per_m2": 0.81, "work_to_part_J_per_m2": 0.81, "work_to_part_before_sides_relax_J_per_m2": 1.51, "work_to_part_by_PET_MAD_J_per_m2": 0.59, "given_back_as_sides_relax_J_per_m2": {"film": 0.36, "ceramic": 0.34}, "contact_angle_degrees": 42, "metal_surface_energy_J_per_m2": 0.47, "ceramic_surface_energy_mean_of_both_faces_J_per_m2": 2.18, "first_layer_above_highest_ceramic_atom_angstrom": 2.3, "first_layer_to_nearest_ceramic_atom": {"Pb–Ga": {"least_angstrom": 2.91, "mean_angstrom": 3.03, "film_atoms": 8, "film_atoms_near_the_least": 8, "near_means_within_angstrom": 0.35}, "Pb–N": {"least_angstrom": 2.39, "mean_angstrom": 2.77, "film_atoms": 8, "film_atoms_near_the_least": 6, "near_means_within_angstrom": 0.35}}, "in_the_top_angstrom_of_a_cell_of_the_bare_face": "2 N and 2 Ga", "area_angstrom2": 85.4, "film_principal_strains": [0.0837, -0.0734], "angle_as_laid_between_film_shortest_in_plane_bond_and_face_shortest_repeat_degrees": 12.0, "k_mesh": [4, 2, 1], "electron_barrier_with_HSE06_edges_eV": 1.15, "ceramic_HSE06_gap_on_its_mesh_eV": 3.25, "barrier_range_over_the_middle_atoms_eV": 0.12, "barrier_definition": "The bulk's HSE06 conduction edge, lined up on the electrostatic potential at the slab's middle atoms, less the slab's r²SCAN+rVV10 Fermi level. The range is the span of those atoms' line-ups. That span is between single sites of a thin, relaxed slab, and isn't the mean's error. In 173 test designs the innermost atoms alone moved the mean by at most about 0.25 eV.", "bulk_HSE06_and_r2SCAN_edges_seconds_on_16_CPUs": 12, "structure_relaxed_by_PET_MAD": {"cell_angstrom": [[-5.501, 5.173, 0.0], [-5.501, -10.345, 0.0], [0.0, 0.0, 30.342]], "elements": ["Ga", "Ga", "Ga", "Ga", "Ga", "Ga", "N", "N", "N", "N", "N", "N", "Ga", "Ga", "Ga", "N", "N", "N", "Ga", "Ga", "Ga", "N", "N", "N", "Ga", "Ga", "Ga", "Ga", "Ga", "Ga", "N", "N", "N", "N", "N", "N", "Ga", "Ga", "Ga", "Ga", "Ga", "Ga", "N", "N", "N", "N", "N", "N", "Ga", "Ga", "Ga", "Ga", "Ga", "Ga", "N", "N", "N", "N", "N", "N", "Ga", "Ga", "Ga", "N", "N", "N", "Ga", "Ga", "Ga", "N", "N", "N", "Pb", "Pb", "Pb", "Pb", "Pb", "Pb", "Pb", "Pb", "Pb", "Pb", "Pb", "Pb", "Pb", "Pb", "Pb", "Pb", "Pb", "Pb", "Pb", "Pb", "Pb", "Pb", "Pb", "Pb", "Pb", "Pb", "Pb", "Pb", "Pb", "Pb", "Pb", "Pb"], "positions_angstrom": [[-3.49, -5.296, 5.707], [-8.991, -5.296, 5.707], [-3.49, -0.123, 5.707], [-7.513, -2.71, 5.707], [-7.513, -7.882, 5.707], [-2.012, -2.71, 5.707], [-9.181, -1.934, 5.5], [-3.68, 3.239, 5.5], [-3.68, -1.934, 5.5], [-7.324, -4.52, 5.5], [-1.822, 0.653, 5.5], [-7.324, 0.653, 5.5], [-4.595, -7.758, 7.051], [-4.595, 2.587, 7.051], [-4.595, -2.586, 7.051], [-10.091, -4.531, 7.08], [-4.59, 0.642, 7.08], [-4.59, -4.531, 7.08], [-6.408, 0.001, 7.051], [-6.408, -5.172, 7.051], [-0.906, 0.001, 7.051], [-6.413, -1.944, 7.08], [-6.413, -7.117, 7.08], [-6.413, 3.228, 7.08], [-3.668, -5.181, 8.689], [-9.169, -5.181, 8.689], [-3.668, -0.008, 8.689], [-7.335, -2.595, 8.689], [-7.335, -7.767, 8.689], [-1.834, -2.595, 8.689], [-9.169, -1.957, 8.689], [-3.668, 3.215, 8.689], [-3.668, -1.957, 8.689], [-7.335, -4.544, 8.689], [-1.834, 0.629, 8.689], [-7.335, 0.629, 8.689], [-6.428, 0.002, 10.285], [-6.407, -5.18, 10.263], [-0.925, -0.018, 10.262], [-4.585, -7.763, 10.262], [-4.589, 2.571, 10.263], [-4.575, -2.59, 10.281], [-6.409, -1.951, 10.272], [-6.416, -7.129, 10.275], [-6.434, 3.203, 10.3], [-10.098, -4.54, 10.265], [-4.585, 0.619, 10.291], [-4.572, -4.541, 10.293], [-3.68, -5.184, 11.907], [-9.163, -5.171, 11.835], [-3.68, -0.008, 11.902], [-7.318, -2.593, 11.853], [-7.326, -7.764, 11.875], [-1.842, -2.588, 11.928], [-9.137, -1.952, 11.855], [-3.646, 3.231, 11.848], [-3.678, -1.961, 11.94], [-7.34, -4.54, 11.862], [-1.858, 0.642, 11.869], [-7.349, 0.635, 11.931], [-4.535, -7.79, 13.41], [-4.613, 2.62, 13.393], [-4.64, -2.676, 13.46], [-10.068, -4.53, 13.418], [-4.614, 0.701, 13.43], [-4.651, -4.586, 13.475], [-6.386, -0.036, 13.466], [-6.465, -5.244, 13.43], [-0.852, 0.016, 13.357], [-6.406, -1.949, 13.427], [-6.358, -7.158, 13.423], [-6.392, 3.292, 13.444], [-7.468, -2.827, 15.387], [-9.77, -0.521, 15.642], [-12.063, -3.009, 15.681], [-12.223, -6.764, 15.877], [-6.897, 0.482, 16.396], [-8.972, -5.73, 15.252], [-14.768, -4.586, 15.627], [-9.915, 2.716, 16.455], [-5.934, -0.989, 19.086], [-8.742, 1.447, 19.138], [-9.466, -1.814, 19.181], [-10.042, -4.871, 18.153], [-10.765, -7.977, 19.155], [-12.308, 0.994, 19.123], [-12.983, -2.172, 18.855], [-13.366, -5.521, 19.146], [-4.283, 0.311, 21.982], [-7.033, 2.897, 21.982], [-7.721, -0.336, 21.982], [-8.409, -3.569, 21.982], [-9.096, -6.802, 21.982], [-10.472, 2.25, 21.982], [-11.159, -0.982, 21.982], [-11.847, -4.215, 21.982], [-7.033, -2.276, 24.842], [-9.784, 0.311, 24.842], [-10.472, -2.922, 24.842], [-11.159, -6.155, 24.842], [-6.346, 0.957, 24.842], [-7.721, -5.508, 24.842], [-13.91, -3.569, 24.842], [-9.096, 3.544, 24.842]]}, "structure_relaxed_by_DFT": {"cell_angstrom": [[-5.501, 5.173, 0.0], [-5.501, -10.345, 0.0], [0.0, 0.0, 30.342]], "elements": ["Ga", "Ga", "Ga", "Ga", "Ga", "Ga", "N", "N", "N", "N", "N", "N", "Ga", "Ga", "Ga", "N", "N", "N", "Ga", "Ga", "Ga", "N", "N", "N", "Ga", "Ga", "Ga", "Ga", "Ga", "Ga", "N", "N", "N", "N", "N", "N", "Ga", "Ga", "Ga", "Ga", "Ga", "Ga", "N", "N", "N", "N", "N", "N", "Ga", "Ga", "Ga", "Ga", "Ga", "Ga", "N", "N", "N", "N", "N", "N", "Ga", "Ga", "Ga", "N", "N", "N", "Ga", "Ga", "Ga", "N", "N", "N", "Pb", "Pb", "Pb", "Pb", "Pb", "Pb", "Pb", "Pb", "Pb", "Pb", "Pb", "Pb", "Pb", "Pb", "Pb", "Pb", "Pb", "Pb", "Pb", "Pb", "Pb", "Pb", "Pb", "Pb", "Pb", "Pb", "Pb", "Pb", "Pb", "Pb", "Pb", "Pb"], "positions_angstrom": [[-3.49, -5.296, 5.707], [-8.991, -5.296, 5.707], [-3.49, -0.123, 5.707], [-7.513, -2.71, 5.707], [-7.513, -7.882, 5.707], [-2.012, -2.71, 5.707], [-9.181, -1.934, 5.5], [-3.68, 3.239, 5.5], [-3.68, -1.934, 5.5], [-7.324, -4.52, 5.5], [-1.822, 0.653, 5.5], [-7.324, 0.653, 5.5], [-4.595, -7.758, 7.051], [-4.595, 2.587, 7.051], [-4.595, -2.586, 7.051], [-10.091, -4.531, 7.08], [-4.59, 0.642, 7.08], [-4.59, -4.531, 7.08], [-6.408, 0.001, 7.051], [-6.408, -5.172, 7.051], [-0.906, 0.001, 7.051], [-6.413, -1.944, 7.08], [-6.413, -7.117, 7.08], [-6.413, 3.228, 7.08], [-3.668, -5.181, 8.689], [-9.169, -5.181, 8.689], [-3.668, -0.008, 8.689], [-7.335, -2.595, 8.689], [-7.335, -7.767, 8.689], [-1.834, -2.595, 8.689], [-9.169, -1.957, 8.689], [-3.668, 3.215, 8.689], [-3.668, -1.957, 8.689], [-7.335, -4.544, 8.689], [-1.834, 0.629, 8.689], [-7.335, 0.629, 8.689], [-6.425, 0.004, 10.29], [-6.4, -5.181, 10.26], [-0.922, -0.02, 10.261], [-4.583, -7.763, 10.268], [-4.586, 2.57, 10.268], [-4.571, -2.588, 10.289], [-6.401, -1.946, 10.254], [-6.408, -7.125, 10.259], [-6.427, 3.206, 10.283], [-10.1, -4.536, 10.249], [-4.583, 0.622, 10.281], [-4.569, -4.537, 10.28], [-3.673, -5.184, 11.904], [-9.158, -5.168, 11.822], [-3.67, -0.004, 11.904], [-7.308, -2.585, 11.846], [-7.309, -7.762, 11.875], [-1.84, -2.583, 11.924], [-9.127, -1.948, 11.834], [-3.631, 3.237, 11.823], [-3.675, -1.956, 11.923], [-7.338, -4.532, 11.834], [-1.848, 0.645, 11.846], [-7.343, 0.643, 11.914], [-4.495, -7.78, 13.432], [-4.6, 2.632, 13.385], [-4.631, -2.667, 13.471], [-10.039, -4.524, 13.406], [-4.586, 0.716, 13.43], [-4.652, -4.579, 13.456], [-6.364, -0.018, 13.461], [-6.456, -5.257, 13.398], [-0.831, 0.021, 13.342], [-6.402, -1.933, 13.408], [-6.338, -7.167, 13.421], [-6.39, 3.302, 13.424], [-7.466, -2.764, 15.384], [-9.887, -0.481, 15.659], [-12.013, -3.116, 15.73], [-12.149, -6.738, 15.909], [-6.996, 0.478, 16.265], [-8.908, -5.776, 15.198], [-14.823, -4.481, 15.707], [-9.77, 2.839, 16.342], [-5.969, -0.984, 18.922], [-8.774, 1.415, 18.974], [-9.382, -1.877, 19.099], [-9.959, -4.904, 18.007], [-10.794, -7.968, 19.007], [-12.201, 0.951, 19.068], [-13.121, -2.175, 18.776], [-13.318, -5.547, 19.063], [-4.332, 0.307, 21.79], [-7.083, 2.894, 21.79], [-7.771, -0.339, 21.79], [-8.458, -3.572, 21.79], [-9.146, -6.805, 21.79], [-10.521, 2.247, 21.79], [-11.209, -0.986, 21.79], [-11.897, -4.219, 21.79], [-7.083, -2.279, 24.65], [-9.834, 0.307, 24.65], [-10.522, -2.926, 24.65], [-11.209, -6.159, 24.65], [-6.395, 0.954, 24.65], [-7.771, -5.512, 24.65], [-13.96, -3.572, 24.65], [-9.146, 3.54, 24.65]]}, "run_times": ["search of a film's placings with PET-MAD (104 atoms): 79 s on 16 vCPUs (AMD EPYC).", "r²SCAN+rVV10 relaxation of a slab, 5 runs (32 to 104 atoms): 38 to 321 s each on 16 vCPUs (AMD EPYC, Intel Xeon).", "r²SCAN+rVV10 levels of a slab (104 atoms): 96 s on 16 vCPUs (Intel Xeon)."]}